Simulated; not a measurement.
{"formula": "Ti4Ni15Zn", "space_group": "P4/mmm", "property": "Bader charges", "method": {"name": "r²SCAN, with Bader's analysis of the density", "program": "our DFT code", "known_error": "In our tests on over 100 crystals, our DFT code's and VASP's mean charges of an element differed by 0.01 e in the median, and by about 0.3 e at most, in perchlorates, where our DFT code's match a calculation with all the electrons."}, "notes": ["Sites are numbered by element in the order of the structure's list, and are given only where an element's atoms differ by 0.05 e or more.", "A Bader charge is not an oxidation state: in a salt it's usually smaller, and in an alloy it also counts how the atoms share the space.", "Our own script averages the atoms' charges, and gives any maximum of the density on a bond between two like atoms of a non-metal or metalloid to those atoms.", "Electrons between the atoms, as in an electride, count as an atom's unless the density has a maximum there.", "The remaining notes are on the crystal's structure and ground state.", "r²SCAN can give a metal moments that are too large, or that the real one lacks, and can choose the wrong order."], "caution": "The crystal's structure or ground state is in some doubt; see the notes after the results.", "structure": {"cell": {"a": 3.567, "c": 17.76}, "sites": [["Ti", "2g", 0, 0, 0.1958], ["Ti", "2g", 0, 0, 0.3989], ["Ni", "1c", 0.5, 0.5, 0], ["Ni", "2e", 0, 0.5, 0.5], ["Ni", "2h", 0.5, 0.5, 0.1993], ["Ni", "2h", 0.5, 0.5, 0.3999], ["Ni", "4i", 0, 0.5, 0.0984], ["Ni", "4i", 0, 0.5, 0.2994], ["Zn", "1a", 0, 0, 0]], "relaxed_in": "r²SCAN", "starting_structure": "a calculated one from the Alexandria database"}, "values": {"mean_charges_e": {"Ti": 1.45, "Ni": -0.41, "Zn": 0.31}, "charges_of_unlike_sites_e": {"Ni1": -0.1, "Ni2": -0.48, "Ni3": -0.47, "Ni4": -0.48, "Ni5": -0.31, "Ni6": -0.48}, "mean_basin_volumes_Å3": {"Ti": 8.8, "Ni": 12.0, "Zn": 10.5}}, "ground_state": {"method": "r²SCAN", "program": "our DFT code", "energy_above_hull_meV_per_atom": 1, "magnetic_order": "ferromagnetic", "kind_of_order_is_decided_in_this_method": false}, "notes_on_the_results": {"notes": ["The remaining notes are on the crystal's structure and ground state.", "The magnetic order is undecided, since the lowest states are too close to rank with confidence."]}, "run_times": {"this_property": ["Our DFT code, r²SCAN single point with Bader charges (20 atoms, 968 k-points, spin-polarised): 3.4 min on 16 vCPUs (Intel Xeon)."]}}